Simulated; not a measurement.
{"material": "amorphous SiO₂/largely crystalline HfO₂ with an oxide layer of U, at 10.9×10¹⁴ cations/cm²", "family": "thinner and thicker dipole layers between amorphous silica and largely crystalline hafnia", "design": {"dopant": "U", "codopant": null, "share": 50, "cations": 12}, "added_cations_1e14_per_cm2": {"U": 10.88}, "method": "Learned potentials made this structure. NEP89 quenched the two films, and PET-MAD relaxed them, and then, with every mass set to 25 u, melted the middle of the stack at 5000 K, held it at 3200 K for 4.5 ps, cooled it to 1400 K in 9 ps and then to 100 K, and relaxed it. r²SCAN at 500 eV (PAW, Γ point, dipole correction) then relaxed it for up to 12 steps, towards 0.12 eV/Å. Atoms tagged 0 stayed where the potentials put them, and those tagged 2 moved as one body. The undoped stacks' and crystalline oxides' values were calculated beforehand in the DFT code, with the same PAW files. A threshold shift is the vacuum step of a blank, which is the same stack with a layer of HfO₂, less this stack's. The blank's layer has as many cations as this one. What HSE06 adds to the blank is taken from a blank with eight. No cell was tested for whether bonds still join the silica to the hafnia.", "check_against_measurements": "At this dose the method failed its check. With La, Al and Y, mean shifts from the blank were 0.37 V off, where predicting no shift gives 0.29, though the three came out in the measured order. From the stack with no layer, which wasn't the check's zero, they were 0.20 V off. The measured values were interpolated or scaled from other doses, and the other elements and quantities are unchecked at this one. No measured shift was compared for U.", "limits": "There is no silicon channel, gate metal or fixed charge, and the layer was put at the interface by hand. The potentials have no explicit long-range electrostatics. PET-MAD's energies favour large dipoles more than r²SCAN's do, so it probably exaggerates differences between layers. The slab's free faces can set its gap. The melt's height is fixed by an assumed volume for each oxide, which the added thickness mostly repeats.", "note": "This is one small glass. Its step scatters from glass to glass by 0.6 to 1.2 V, depending on the layer, so only the mean of many is a prediction. A state's shares are as the DFT code divides it among the atoms, and another division would give other shares.", "zero_of_the_shifts": "The blank only adds HfO₂ to HfO₂, which should shift nothing, yet its vacuum step lies 0.41 ± 0.05 V from that of the stack with no layer, for an unknown cause. So the zero of these shifts is unsure by about that much, and those from the blank were mostly more negative than the measured ones. This layer's mean shift is negative from the blank and positive from the stack with no layer, so the calculation doesn't show which way it moves a threshold.", "threshold_shift_of_all_cells_V": {"mean": -0.301, "standard_error": 0.068, "cells": 117, "mean_from_the_stack_with_no_layer": 0.096}, "r2SCAN": {"vacuum_step_hafnia_less_silica_eV": -1.609, "slab_gap_eV": 1.742, "highest_filled_state_shares": {"O": 0.72, "Si": 0.0, "Hf": 0.01, "U": 0.26}, "lowest_empty_state_shares": {"O": 0.1, "Si": 0.0, "Hf": 0.0, "U": 0.9}, "threshold_shift_V": -0.118, "largest_force_left_eV_per_angstrom": 0.092, "dopants": {"U": {"effective_coordination_number": 4.33, "oxygen_bond_angstrom": 1.997, "share_of_its_oxygens_on_Si": 0.27, "share_of_its_oxygens_on_Hf": 0.37}}, "Si_O_Si_bridges": 40, "oxygens_on_one_Si": 16, "O_O_bonds": 0}, "structure_from_the_learned_potentials": {"cell_angstrom": [10.5, 10.5, 32.0], "elements": "O O O Si O Si Si Si Si O O O Si O O Si O O Si O Si O O Si O Si O Si O Si O O O O O Si O O Si O Si O O O O O O Si O O O O O O O Si O Si Si Si Si O Si O O O O O Si O O O O Hf O Hf Hf O O O O O O O O O Hf Hf O O O Hf O Hf O O O O Hf O Hf O O O Hf O Hf Hf O O O O Hf Hf Hf O Hf Hf O Hf O O O Hf Hf Hf O O O Hf O Hf O O O O O O O O Hf O O O U U O U O O U O O U U O O O O U O U O O O O O O O O O U O O O O U O O O O O O O U O O O O O U O", "tags": "101001111001011111000011000010001111110101010010000100011110101101010100221221221222211121211122222122112111212212211112111122121221112121111222111111111111111111111111111111111111111111111111", "positions_angstrom": [[4.396, 9.637, 7.687], [8.64, 5.703, 7.314], [4.527, 0.86, 9.637], [5.654, 4.928, 6.504], [6.681, 10.021, 8.614], [5.323, 0.319, 8.342], [2.89, 4.185, 11.562], [3.226, 6.314, 13.47], [1.535, 4.786, 9.033], [6.353, 4.644, 7.951], [8.553, 8.902, 7.196], [0.051, 9.328, 14.336], [1.719, 0.686, 8.295], [7.294, 1.281, 11.202], [7.009, 2.974, 21.289], [3.268, 1.508, 10.422], [4.979, 9.476, 12.242], [4.443, 4.672, 22.952], [2.967, 1.622, 5.726], [2.766, 3.223, 5.415], [8.082, 9.222, 8.693], [2.188, 3.916, 7.784], [7.858, 7.848, 9.554], [6.644, 4.626, 16.596], [8.873, 7.211, 5.167], [7.969, 4.474, 8.161], [9.904, 9.843, 5.155], [2.728, 4.519, 6.369], [1.594, 3.551, 12.353], [0.227, 0.651, 5.696], [0.451, 7.987, 6.537], [4.494, 1.259, 5.233], [9.435, 6.336, 14.227], [9.009, 10.144, 9.669], [8.295, 4.392, 9.72], [3.32, 8.796, 8.572], [1.872, 1.663, 9.567], [5.923, 7.283, 11.295], [8.563, 2.838, 5.773], [8.175, 6.285, 11.76], [8.208, 5.837, 5.743], [9.479, 2.049, 10.099], [2.876, 1.287, 7.32], [4.941, 6.951, 18.989], [8.455, 3.114, 7.387], [5.592, 3.574, 5.639], [9.5, 3.838, 12.062], [9.53, 8.482, 5.983], [0.432, 0.506, 7.312], [6.58, 5.996, 5.696], [1.726, 0.815, 5.034], [2.038, 9.728, 8.885], [4.114, 5.325, 6.63], [0.811, 6.047, 8.323], [7.326, 1.817, 5.358], [7.507, 7.635, 11.145], [7.33, 0.994, 13.791], [6.708, 1.888, 12.603], [4.561, 8.133, 11.445], [1.43, 6.865, 7.071], [8.814, 0.783, 10.812], [1.761, 5.754, 5.92], [9.516, 3.605, 10.461], [0.352, 4.024, 9.734], [8.563, 4.352, 5.088], [10.082, 10.264, 17.521], [5.712, 1.647, 7.472], [3.977, 8.332, 9.953], [5.797, 2.002, 5.901], [9.628, 0.612, 12.251], [2.737, 7.598, 7.701], [9.898, 2.016, 5.392], [8.184, 2.948, 25.153], [9.658, 9.947, 26.537], [7.301, 3.168, 16.711], [9.66, 2.947, 26.537], [1.821, 8.197, 25.434], [3.312, 8.836, 16.958], [0.454, 4.695, 26.905], [2.934, 6.447, 25.15], [5.157, 10.321, 15.198], [5.655, 6.449, 24.956], [8.513, 1.198, 26.966], [3.262, 4.697, 26.964], [8.182, 6.45, 25.154], [9.799, 1.297, 15.014], [0.205, 2.943, 22.778], [0.16, 6.719, 22.896], [0.453, 8.198, 26.908], [4.117, 6.638, 14.788], [5.654, 9.948, 24.956], [9.202, 9.694, 19.246], [1.726, 4.631, 23.217], [0.005, 9.851, 22.868], [0.408, 2.946, 24.949], [5.702, 1.197, 26.913], [2.936, 2.948, 25.149], [8.514, 8.2, 26.966], [4.408, 2.946, 26.54], [6.505, 5.791, 21.079], [7.071, 1.199, 25.441], [3.261, 1.198, 26.963], [1.658, 2.762, 21.381], [6.947, 4.735, 23.305], [7.073, 4.698, 25.44], [2.498, 7.431, 19.193], [5.531, 6.449, 22.694], [6.084, 9.805, 22.645], [0.405, 9.946, 24.95], [4.738, 1.462, 17.37], [0.406, 6.448, 24.951], [8.514, 4.7, 26.965], [5.699, 3.033, 22.832], [7.069, 8.199, 25.443], [1.823, 4.696, 25.434], [9.524, 3.108, 21.152], [0.531, 5.534, 15.432], [8.34, 1.378, 21.292], [2.047, 0.725, 16.405], [4.405, 9.947, 26.54], [6.667, 8.054, 23.408], [4.994, 4.598, 16.755], [1.608, 0.976, 23.226], [2.806, 0.972, 21.612], [1.822, 1.198, 25.433], [9.658, 6.448, 26.537], [4.197, 10.124, 22.178], [5.703, 4.697, 26.91], [6.689, 1.227, 23.274], [4.406, 6.446, 26.54], [5.657, 2.947, 24.955], [6.964, 6.774, 19.315], [1.085, 6.313, 21.214], [3.843, 4.623, 20.025], [3.26, 8.197, 26.962], [3.667, 6.764, 21.866], [0.453, 1.198, 26.905], [2.491, 5.7, 16.872], [7.782, 8.854, 14.954], [9.412, 8.192, 22.714], [8.215, 4.65, 21.543], [2.933, 9.948, 25.15], [8.182, 9.948, 25.153], [5.701, 8.197, 26.915], [8.733, 9.912, 13.822], [1.325, 9.532, 16.138], [10.195, 5.702, 17.256], [3.852, 0.255, 13.438], [5.638, 7.877, 16.689], [9.666, 4.864, 22.947], [8.797, 1.683, 17.088], [7.415, 10.142, 21.252], [2.787, 9.441, 14.284], [4.102, 6.734, 16.881], [0.422, 6.176, 19.099], [10.102, 2.82, 17.482], [1.508, 3.688, 15.35], [6.986, 3.488, 12.835], [4.987, 9.77, 18.958], [2.812, 4.65, 21.478], [9.651, 3.94, 14.634], [3.786, 8.351, 20.292], [4.182, 2.388, 21.754], [1.171, 4.549, 19.418], [7.671, 8.532, 18.895], [6.994, 5.261, 15.123], [8.477, 1.136, 19.257], [5.098, 1.644, 12.697], [3.72, 2.979, 10.887], [2.44, 9.964, 20.339], [3.968, 2.483, 14.938], [3.293, 2.883, 16.557], [5.589, 8.212, 21.192], [3.408, 7.447, 12.33], [8.826, 5.897, 20.095], [2.632, 2.952, 18.196], [0.416, 2.556, 13.769], [1.43, 8.324, 23.3], [7.146, 5.618, 17.765], [7.443, 0.419, 16.792], [1.706, 6.159, 13.958], [0.895, 7.743, 16.16], [9.512, 1.265, 23.029], [8.002, 8.899, 12.017], [8.194, 5.078, 13.435], [10.396, 8.003, 19.072], [10.112, 10.363, 20.96], [2.532, 5.144, 10.27], [3.742, 4.967, 12.682], [2.865, 0.53, 11.634], [5.238, 10.063, 17.084], [1.783, 1.291, 13.838]]}, "structure_after_r2SCAN": {"cell_angstrom": [10.5, 10.5, 32.0], "elements": "O O O Si O Si Si Si Si O O O Si O O Si O O Si O Si O O Si O Si O Si O Si O O O O O Si O O Si O Si O O O O O O Si O O O O O O O Si O Si Si Si Si O Si O O O O O Si O O O O Hf O Hf Hf O O O O O O O O O Hf Hf O O O Hf O Hf O O O O Hf O Hf O O O Hf O Hf Hf O O O O Hf Hf Hf O Hf Hf O Hf O O O Hf Hf Hf O O O Hf O Hf O O O O O O O O Hf O O O U U O U O O U O O U U O O O O U O U O O O O O O O O O U O O O O U O O O O O O O U O O O O O U O", "tags": "101001111001011111000011000010001111110101010010000100011110101101010100221221221222211121211122222122112111212212211112111122121221112121111222111111111111111111111111111111111111111111111111", "positions_angstrom": [[4.41, 9.625, 7.64], [8.64, 5.703, 7.314], [4.532, 0.788, 9.623], [5.654, 4.928, 6.504], [6.681, 10.021, 8.614], [5.325, 0.304, 8.309], [2.901, 4.07, 11.514], [3.249, 6.159, 13.412], [1.531, 4.778, 9.02], [6.353, 4.644, 7.951], [8.553, 8.902, 7.196], [0.112, 9.199, 14.426], [1.719, 0.686, 8.295], [7.347, 1.214, 11.193], [7.105, 2.489, 21.266], [3.283, 1.436, 10.407], [4.943, 9.325, 12.249], [4.525, 4.153, 22.921], [2.967, 1.622, 5.726], [2.766, 3.223, 5.415], [8.082, 9.222, 8.693], [2.188, 3.916, 7.784], [7.858, 7.828, 9.537], [6.75, 4.306, 16.649], [8.873, 7.211, 5.167], [7.969, 4.474, 8.161], [9.904, 9.843, 5.155], [2.728, 4.519, 6.369], [1.613, 3.365, 12.264], [0.227, 0.651, 5.696], [0.451, 7.987, 6.537], [4.494, 1.259, 5.233], [9.462, 6.226, 14.221], [9.046, 10.099, 9.662], [8.282, 4.358, 9.723], [3.341, 8.794, 8.542], [1.87, 1.637, 9.588], [5.928, 7.176, 11.241], [8.563, 2.838, 5.773], [8.18, 6.215, 11.773], [8.208, 5.837, 5.743], [9.506, 2.011, 10.06], [2.876, 1.287, 7.32], [5.116, 6.594, 18.886], [8.455, 3.114, 7.387], [5.592, 3.574, 5.639], [9.5, 3.751, 12.039], [9.53, 8.482, 5.983], [0.432, 0.506, 7.312], [6.58, 5.996, 5.696], [1.726, 0.815, 5.034], [2.071, 9.733, 8.877], [4.114, 5.325, 6.63], [0.811, 6.047, 8.323], [7.326, 1.817, 5.358], [7.503, 7.545, 11.106], [7.354, 0.875, 13.775], [6.732, 1.781, 12.594], [4.553, 8.005, 11.391], [1.43, 6.865, 7.071], [8.859, 0.749, 10.78], [1.761, 5.754, 5.92], [9.516, 3.567, 10.423], [0.338, 4.022, 9.711], [8.563, 4.352, 5.088], [10.244, 9.936, 17.467], [5.712, 1.647, 7.472], [4.008, 8.302, 9.911], [5.797, 2.002, 5.901], [9.683, 0.522, 12.212], [2.737, 7.598, 7.701], [9.898, 2.016, 5.392], [8.278, 2.425, 25.134], [9.752, 9.424, 26.518], [7.378, 2.838, 16.766], [9.753, 2.424, 26.518], [1.914, 7.674, 25.415], [3.419, 8.539, 16.892], [0.548, 4.172, 26.886], [3.027, 5.924, 25.13], [5.19, 10.072, 15.138], [5.748, 5.926, 24.936], [8.606, 0.675, 26.947], [3.355, 4.174, 26.944], [8.276, 5.927, 25.134], [9.808, 1.174, 14.942], [0.33, 2.423, 22.758], [0.261, 6.213, 22.891], [0.547, 7.675, 26.889], [4.171, 6.449, 14.718], [5.747, 9.424, 24.937], [9.439, 9.278, 19.211], [1.794, 4.129, 23.184], [0.069, 9.339, 22.867], [0.501, 2.423, 24.93], [5.796, 0.674, 26.893], [3.03, 2.424, 25.13], [8.607, 7.676, 26.947], [4.501, 2.423, 26.52], [6.658, 5.328, 21.077], [7.165, 0.675, 25.422], [3.354, 0.675, 26.944], [1.787, 2.26, 21.357], [7.041, 4.216, 23.278], [7.166, 4.175, 25.42], [2.694, 6.961, 19.141], [5.654, 5.906, 22.697], [6.193, 9.297, 22.624], [0.498, 9.423, 24.931], [4.76, 1.141, 17.307], [0.499, 5.925, 24.932], [8.608, 4.177, 26.946], [5.792, 2.518, 22.812], [7.163, 7.676, 25.424], [1.917, 4.173, 25.415], [9.644, 2.601, 21.149], [0.587, 5.348, 15.389], [8.425, 0.909, 21.288], [2.146, 0.476, 16.314], [4.498, 9.424, 26.521], [6.742, 7.543, 23.377], [5.092, 4.324, 16.722], [1.71, 0.457, 23.192], [2.896, 0.467, 21.559], [1.915, 0.675, 25.414], [9.752, 5.925, 26.518], [4.279, 9.553, 22.119], [5.796, 4.174, 26.891], [6.767, 0.717, 23.251], [4.499, 5.923, 26.521], [5.751, 2.423, 24.936], [7.135, 6.412, 19.383], [1.257, 5.898, 21.21], [4.027, 4.136, 20.05], [3.354, 7.674, 26.942], [3.86, 6.277, 21.77], [0.547, 0.675, 26.886], [2.605, 5.351, 16.763], [7.894, 8.651, 14.845], [9.502, 7.671, 22.698], [8.342, 4.158, 21.517], [3.026, 9.425, 25.131], [8.276, 9.425, 25.134], [5.795, 7.674, 26.896], [8.768, 9.786, 13.752], [1.431, 9.258, 16.073], [10.371, 5.342, 17.26], [3.877, 0.151, 13.42], [5.73, 7.568, 16.618], [9.758, 4.367, 22.93], [8.883, 1.35, 17.112], [7.622, 9.621, 21.318], [2.844, 9.254, 14.18], [4.19, 6.438, 16.82], [0.594, 5.778, 19.114], [10.169, 2.495, 17.53], [1.545, 3.462, 15.209], [7.005, 3.377, 12.844], [5.22, 9.404, 18.871], [2.908, 4.185, 21.437], [9.696, 3.836, 14.586], [3.986, 7.927, 20.23], [4.301, 1.823, 21.738], [1.322, 4.138, 19.506], [7.921, 8.111, 18.892], [7.128, 4.958, 15.187], [8.615, 0.684, 19.251], [5.132, 1.513, 12.611], [3.772, 2.899, 10.846], [2.695, 9.557, 20.125], [4.046, 2.233, 14.851], [3.348, 2.625, 16.479], [5.813, 7.77, 21.061], [3.412, 7.26, 12.238], [9.012, 5.474, 20.124], [2.673, 2.676, 18.091], [0.427, 2.396, 13.685], [1.516, 7.815, 23.286], [7.276, 5.251, 17.834], [7.539, 0.082, 16.77], [1.732, 6.0, 13.896], [1.007, 7.449, 16.131], [9.598, 0.757, 23.017], [7.979, 8.808, 12.002], [8.228, 4.966, 13.433], [10.648, 7.628, 19.028], [10.344, 9.874, 20.941], [2.532, 5.075, 10.271], [3.755, 4.794, 12.667], [2.898, 0.442, 11.622], [5.356, 9.764, 17.012], [1.767, 1.102, 13.795]]}, "run_times": ["melt and quench of 2 cells with the learned potential PET-MAD, 64 runs (192 atoms): 3,184 to 7,906 s each on 4 vCPUs (AMD EPYC, Intel Xeon).", "r²SCAN relaxation, 128 runs (192 atoms): 1,016 to 10,690 s each on 16 vCPUs (AMD EPYC, Intel Xeon).", "HSE06 single point, 4 runs (192 atoms): 844 to 1,442 s each on 16 vCPUs (AMD EPYC)."]}